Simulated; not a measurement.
{"formula": "Cs2La2PaSe6", "space_group": "C2/m", "property": "band gap", "method": {"name": "HSE06, without phonons or spin–orbit coupling", "program": "dft", "known_error": "We have no test on such magnets, and in our tests on four magnetic dioxides of actinides HSE06 missed the measured gap by 0.3 eV on average."}, "notes": ["Spin–orbit coupling, which is left out, splits a partly filled f shell, and may change this gap markedly.", "Coordinates of k are in the reciprocal axes of the conventional cell.", "The remaining notes are on the crystal's structure and ground state.", "Few compounds of Pa have been made, so a missing competing phase is likelier than usual.", "A partly filled 5f shell has several states in r²SCAN, and a calculation can end in one that is up to 0.1 eV per atom above the lowest, with another gap and another ranking of the magnetic orders.", "r²SCAN puts the filled 5f levels of protactinium too high and the empty ones too low, so the real gap may be much wider than r²SCAN's.", "r²SCAN+rVV10 can choose the wrong magnetic order, or give one to a crystal that really has none."], "caution": "The crystal's structure or ground state is in some doubt; see the notes after the results.", "values": {"band_gap_eV": 2.17, "gap_type": "direct", "valence_top_at": "zone-boundary point k = (0, 1, 0)", "conduction_bottom_at": "zone-boundary point k = (0, 1, 0)", "least_direct_gap_eV": 2.17, "band_gap_with_spin_orbit_eV": null}, "structure": {"cell": {"a": 7.567, "b": 13.028, "c": 8.811, "beta": 106.94}, "sites": [["Cs", "4g", 0, 0.1705, 0], ["La", "4h", 0, 0.3339, 0.5], ["Pa", "2c", 0, 0, 0.5], ["Se", "4i", 0.2537, 0, 0.3126], ["Se", "8j", 0.2231, 0.1601, 0.6873]], "relaxed_in": "r²SCAN+rVV10", "starting_structure": "a calculated one from the Alexandria database"}, "ground_state": {"method": "r²SCAN+rVV10", "program": "dft", "energy_above_hull_meV_per_atom": 23, "band_gap_eV": 0.85, "band_gap_with_spin_orbit_eV": 0.69, "magnetic_order": "ferromagnetic", "kind_of_order_is_decided_in_this_method": false}, "notes_on_the_results": {"notes": ["Both edges belong to the majority spin.", "HSE06 with spin–orbit coupling isn't set up here for magnets. The change that the coupling makes in r²SCAN+rVV10 would leave a gap of 2.01 eV, but what it does to this partly filled shell there needn't hold in HSE06.", "The remaining notes are on the crystal's structure and ground state.", "The ground state's moments on protactinium are the spins alone, without the orbital moments that spin–orbit coupling brings. The real moments on protactinium, and their order, may be quite different, or they may vanish.", "The magnetic order is undecided, since the lowest states are too close to rank with confidence. The spins lie 7.5 Å or more apart and hardly couple, so they would be paramagnetic at all but the lowest temperatures."]}, "run_times": {"this_property": ["HSE06 single point with band energies, 2 runs (11 atoms, 3×3×3 k-mesh, bands at 7 k-points, spin-polarised): 7.7 to 8.2 min each on 16 vCPUs (AMD EPYC).", "PBEsol+U single point, 2 runs (11 atoms, 8 k-points, spin-polarised): 19 s to 4.5 min each on 4 vCPUs (Intel Xeon).", "PBEsol+U search for the lowest filling of the orbitals (11 atoms, 8 k-points, spin-polarised, light settings): 90 s on 4 vCPUs (Intel Xeon).", "Together these used 4.6 vCPU-hours."]}}